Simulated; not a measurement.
{"title": "H₂ breaking the Si–Si back bond of (*Si)(*SiH)₂SiH, on Si(110), with one H on each top Si atom", "sort": "cleavage of a back bond", "process": "chemical etching, by neutral molecules or atoms in a vacuum, with no ions, light or solvent", "equation": "(*Si)(*SiH)₂SiH + H₂(g) → (*SiH)₂SiH₂ + *SiH", "notation": "A star marks an atom that is bound to the rest of the solid, a dot a dangling bond, and (g) one molecule or atom in the gas.", "surface": "Si(110), with one H on each top Si atom.", "molecules": ["H₂, hydrogen"], "series": [{"series": "A molecule breaks one of a surface atom's bonds (the proton's relay: none; the surface: Si(110), with one H on each top Si atom; the site: 1; the bond: to *Si (a back bond); the atom's end groups: H; the atom's bonds to the solid: 3)", "what_changes": "the etchant", "here": "H₂"}, {"series": "A molecule breaks one of a surface atom's bonds (the etchant: H₂; the proton's relay: none; the surface: Si(110), with one H on each top Si atom; the site: 1; the atom's end groups: H; the atom's bonds to the solid: 3; the kind of bond: one to the solid)", "what_changes": "the bond", "here": "to *Si (a back bond)"}, {"series": "A molecule breaks one of a surface atom's bonds (the etchant: H₂; the proton's relay: none; the atom's end groups: H; the atom's bonds to the solid: 3; the kind of bond: one to the solid)", "what_changes": "the surface and its site, and where an atom has unlike bonds the one that breaks", "here": "Si(110), with one H on each top Si atom; site 1; (*Si)(*SiH)₂SiH; bond to *Si (a back bond)"}], "method": {"slab": "The slab was cut from the bulk crystal, with 5 atomic layers and an H-capped back. The lowest layer and its H are held. For this record DFT relaxed all but the 24 held atoms of the slab's 84 (Si₆₀H₂₄), in a periodic cell of 11.53 by 10.87 Å at 90° (1.25 nm²) that is 27.5 Å high. The cell's sides and the held atoms' places were set beforehand, with our DFT code, another plane-wave PAW code.", "dft": "Plane-wave PAW DFT in VASP 6.6.1, with a cutoff of 500 eV, a 2×2 mesh of k-points shifted from Γ by 0.5 and 0.5 of a step, Gaussian smearing of 0.01 eV and a dipole correction. Each gas is one molecule in a box, at the same cutoff. The PAW datasets are VASP's H_GW and Si, whose projectors are applied in real space on slabs. Structures were converged on r²SCAN+rVV10's own forces, to 0.03 eV/Å unless a doubt says otherwise, by our optimiser, in which a learned potential only chooses the next point. Each energy is then a single point from a fresh start, with its total moment held at a whole number. Where a closed shell on a slab had orbitals that polarise easily, or a narrow gap, a start with opposed moments was tried too, and a triplet if that won, if the gap was narrow or, in r²SCAN+rVV10, if one atom had filled and empty levels close together. A molecule with a small gap was tried at other total moments. Other methods began from r²SCAN+rVV10's moments, and on a slab kept an open shell's total. The lowest state is given, and that search can miss a lower one. The values in HSE06-D3(BJ), rev-vdW-DF2 and RPBE are such single points on r²SCAN+rVV10's structures, and not those methods' own minima or saddles. RPBE has no dispersion term, so can put a state that dispersion binds, as it does a large adsorbed molecule, far too high. Short launches in RPBE start each run, seed its spins, and print the charges of r²SCAN+rVV10's orbitals, which they then hold still. Their energies and forces, of which VASP can warn, aren't used. HSE06's exact exchange is on VASP's coarser grid (PRECFOCK = Fast), which by an estimate puts about 1% of such cases off by 0.02 to 0.05 eV, or over 10% of a small value.", "search": "Paths were searched with the potential PET-MAD (PET-MAD-S 1.6, learned from r²SCAN without spin), with D3(BJ) added. From 1 choice of reacting atoms it relaxed 98 poses with the bonds half made, tried to climb from 7 of them to saddles, and drove the bonds from 10 other starts, and found 13 paths, repeats included. 4 of the lowest paths were then tried in DFT. The record gives one that runs downhill from the gas if there is one, and otherwise the lowest, preferring those without side reactions. Each saddle has a negative curvature in DFT, and was followed down on both sides. A lower path, or another reaction altogether, may exist. Any barrier between the gas and the path's start wasn't searched for in DFT. Beside those counts, a second search from 23 new starts, with another learned potential, offered DFT two further paths. The lowest product was also sought by a second search, from new starts.", "clusters": "A value “on a cluster” is the slab's in HSE06-D3(BJ), plus the named method's less HSE06-D3(BJ)'s on H18Si7, which is cut from each structure around the reacting atoms, with H on its 13 cut bonds. A gas is its own cluster. Those runs are PySCF's, all-electron and scalar-relativistic (X2C), with density fitting and no counterpoise correction. The functionals are in x2c-TZVPPall with added diffuse functions, and the VV10 and rVV10 terms are evaluated on densities that were converged without them. CCSD(T) is on restricted Hartree–Fock orbitals in x2c-TZVPPall, with a frozen core, and without the empty natural orbitals that MP2 and HSE06 hardly fill. MP2 adds those orbitals and the step to x2c-QZVPPall with diffuse functions, without extrapolating. Whatever the cluster leaves out, such as most of a molecule's binding by dispersion, stays the hybrid's. As a test of the cut, the change from r²SCAN+rVV10 to HSE06-D3(BJ) in the barrier differs by 0.03 eV between cluster and slab, or 1% of that value. In six steps of deposition, ωB97M-V's values on a cluster lay a mean 0.07 eV (6%) from its values on the whole slab in our DFT code, mostly binding more, and 0.19 eV (25%) for one adsorption.", "zero_point_terms": "They are harmonic, from the vibrations of 12 atoms at and around the reacting bonds, with all the others held. DFT's are from central differences of 0.03 Å, which soften the turning of an X–H, so that a free H₂'s or HF's reads up to about 200i cm⁻¹. "}, "known_errors": ["Where 17 saddles from the same search were set against experiments, mostly for small molecules on silicon and metals, r²SCAN+rVV10's energy from the gas was off by 0.38 eV on average (70% of their mean size), and too low in 16. Against seven measured activation energies of eliminations from silanes, halodisilanes and germanes in the gas, r²SCAN+rVV10 with zero-point terms was off by 0.18 eV on average (8%), and missed our mark on the changes between like reactions (0.28 eV off, or about 100% of their mean size). On those molecules ωB97M-V (7%) and CCSD(T) (5%) met our marks. The highest step of one atom's removal didn't predict the measured activation energies of eight whole etches of Si and SiO₂, and missed our mark. Three of those, all by halogens or their atoms, had a stage for which no path to a stable product was found, and the other five were off by 0.8 eV on average (about 80%). These checks, and any counts of repeated searches, are from calculations in our DFT code, another code. The quickest 26 of 28 steps that were searched afresh in both codes had the same sort of outcome, though in one a search found only a part of the path. Their r²SCAN+rVV10 barriers and other energies differed by a mean 0.018 eV (under 2%), and by at most 0.05 eV but for two reaction energies (0.13 and 0.28 eV), whose searches probably found different products. The other 2 weren't compared.", "In a random 44 steps with a whole barrier, a harder search from another seed moved that by a mean 0.04 eV (3%), and lowered no highest saddle by over 0.05 eV, but in two it found only a barrier 0.3 or 0.5 eV (5 or 48%) higher. Of eight with a partial or stray path, it lowered one by 1.05 eV (75% of those barriers' mean). Of 11 with no barrier, it gave a saddle in one. ", "Energies are electronic ones, extrapolated to no smearing, with no zero-point, thermal or entropy terms and no spin–orbit coupling. They hold for this slab and coverage, and the slab's size wasn't varied for this case."], "reacting_bonds": {"mechanism_searched": "The reacting Si atom gains H, and the Si atom from which it parts gains H.", "site_and_mechanism": "directly", "bonds_to_form": ["Si49–H85", "Si46–H86"], "bonds_to_break": ["H85–H86", "Si49–Si46"]}, "outcome": "One saddle was found on the path.", "values": [{"quantity": "barrier", "definition": "The energy of the saddle less that of the path's start.", "eV": {"r²SCAN+rVV10": 2.74, "CCSD(T) on a cluster": 2.98, "HSE06-D3(BJ)": 2.7, "rev-vdW-DF2": 2.65, "RPBE": 2.75, "ωB97M-V on a cluster": 2.89}, "agreement": "The slab's 3 methods with dispersion span 0.09 eV, or 3% of r²SCAN+rVV10's value.", "zero_point_term_to_add_eV": {"r²SCAN+rVV10": 0.03}}, {"quantity": "saddle's energy from the gas", "definition": "The energy of the saddle less that of the reactants apart. It's negative where the saddle lies below the gas's level.", "eV": {"r²SCAN+rVV10": 2.72, "CCSD(T) on a cluster": 2.93, "HSE06-D3(BJ)": 2.65, "rev-vdW-DF2": 2.61, "RPBE": 2.76, "ωB97M-V on a cluster": 2.84}, "agreement": "The slab's 3 methods with dispersion agree on the sign, and span 0.11 eV, or 4% of r²SCAN+rVV10's value. RPBE, without dispersion, has the same sign as r²SCAN+rVV10.", "zero_point_term_to_add_eV": {"r²SCAN+rVV10": 0.06}}, {"quantity": "reverse barrier", "definition": "The energy of the saddle less that of the path's end.", "eV": {"r²SCAN+rVV10": 2.3, "CCSD(T) on a cluster": 2.52, "HSE06-D3(BJ)": 2.2, "rev-vdW-DF2": 2.18, "RPBE": 2.23, "ωB97M-V on a cluster": 2.5}, "agreement": "The slab's 3 methods with dispersion span 0.12 eV, or 5% of r²SCAN+rVV10's value.", "zero_point_term_to_add_eV": {"r²SCAN+rVV10": -0.08}}, {"quantity": "adsorption energy", "definition": "The energy of the path's start less that of the reactants apart. It's negative where the gas binds, before it reacts. Only places near the reacting sites were searched.", "eV": {"r²SCAN+rVV10": -0.02, "CCSD(T) on a cluster": -0.05, "HSE06-D3(BJ)": -0.05, "rev-vdW-DF2": -0.04, "RPBE": 0.01, "ωB97M-V on a cluster": -0.04}, "agreement": "The slab's 3 methods with dispersion agree on the sign, and span 0.03 eV.", "zero_point_term_to_add_eV": {"r²SCAN+rVV10": 0.03}}, {"quantity": "reaction energy", "definition": "The energy of the path's end less that of the reactants apart. It's negative where the step releases energy. The product is the minimum in which this path ends, and may not be the lowest.", "eV": {"r²SCAN+rVV10": 0.41, "CCSD(T) on a cluster": 0.42, "HSE06-D3(BJ)": 0.45, "rev-vdW-DF2": 0.43, "RPBE": 0.53, "ωB97M-V on a cluster": 0.34}, "agreement": "The slab's 3 methods with dispersion agree on the sign, and span 0.04 eV, or 10% of r²SCAN+rVV10's value. RPBE, without dispersion, has the same sign as r²SCAN+rVV10.", "zero_point_term_to_add_eV": {"r²SCAN+rVV10": 0.14}}], "rate_constants": {"about": "log₁₀ of rates in s⁻¹ over one saddle at one site, by harmonic transition-state theory. Each takes its method's energies, and r²SCAN+rVV10's quantum vibrations of the atoms that the zero-point terms cover, with those under 50 cm⁻¹ raised to that. The spread is that of the methods with dispersion. It isn't the whole error, since tunnelling, other paths, anharmonic motion and the other atoms' entropy are left out. None is given where a barrier is too low for the theory, or from a molecule that the method binds by under 3kT. They haven't been checked against measurements, and aren't rates of growth or etching.", "tables": [{"of": "From the gas over the saddle. It's for a free site and an ideal gas at 1 Torr, and holds while adsorbed molecules mostly desorb again. None is given where they would mostly fill the site.", "rates": [{"celsius": 25, "log10_per_second": {"r²SCAN+rVV10": -41.8, "CCSD(T) on a cluster": -45.4, "HSE06-D3(BJ)": -40.6, "rev-vdW-DF2": -40.0, "RPBE": -42.5, "ωB97M-V on a cluster": -44.0}, "spread_in_decades": 5.4}, {"celsius": 250, "log10_per_second": {"r²SCAN+rVV10": -21.9, "CCSD(T) on a cluster": -23.9, "HSE06-D3(BJ)": -21.2, "rev-vdW-DF2": -20.8, "RPBE": -22.3, "ωB97M-V on a cluster": -23.1}, "spread_in_decades": 3.1}, {"celsius": 600, "log10_per_second": {"r²SCAN+rVV10": -11.3, "CCSD(T) on a cluster": -12.5, "HSE06-D3(BJ)": -10.9, "rev-vdW-DF2": -10.6, "RPBE": -11.5, "ωB97M-V on a cluster": -12.0}, "spread_in_decades": 1.9}]}, {"of": "Backwards from the path's end over the saddle.", "rates": [{"celsius": 25, "log10_per_second": {"r²SCAN+rVV10": -24.7, "CCSD(T) on a cluster": -28.3, "HSE06-D3(BJ)": -22.9, "rev-vdW-DF2": -22.5, "RPBE": -23.5, "ωB97M-V on a cluster": -28.1}, "spread_in_decades": 5.8}, {"celsius": 250, "log10_per_second": {"r²SCAN+rVV10": -8.3, "CCSD(T) on a cluster": -10.4, "HSE06-D3(BJ)": -7.3, "rev-vdW-DF2": -7.1, "RPBE": -7.6, "ωB97M-V on a cluster": -10.2}, "spread_in_decades": 3.3}, {"celsius": 600, "log10_per_second": {"r²SCAN+rVV10": 0.4, "CCSD(T) on a cluster": -0.8, "HSE06-D3(BJ)": 1.1, "rev-vdW-DF2": 1.2, "RPBE": 0.9, "ωB97M-V on a cluster": -0.7}, "spread_in_decades": 2.0}]}]}, "notes": ["A separate search over sites and conformers found no product of this equation alone that lies more than 0.05 eV below this path's."], "states": {"about": "All of these are r²SCAN+rVV10's, unless a key names another method. An atom's number is its place in the cell, and a bonded neighbour is any atom within about 1.3 times the sum of the covalent radii, which at a saddle can be a mere contact. Energies count from the surface before the step, with any arriving gas far away. An imaginary wavenumber is from DFT's curvature along a direction that the optimiser's model gave, so its size is roughly a lower limit. Stiff vibrations are the harmonic ones above 1300 cm⁻¹, of the atoms around the reacting bonds alone. A slab's gap and edges are those of the whole thin slab at its k-points, surface states and underside included, so they aren't the material's own. Those points omit Γ, so they can overstate even the slab's gap, and serve only to compare states. Where a molecule has no bound empty level, its LUMO is a state of its box. The dipole is the whole cell's, and is positive where its positive end is on top. Bader's charges are left out where their basins were doubtful, and on a slab with covalent bonds between like atoms, where their signs can mislead. Hirshfeld's are on another scale, and are usually several times smaller. ", "in_order": [{"state": "the surface before the step", "is": "a minimum", "lengths_Å": {"Si49–Si46": 2.35}, "stiff_vibrations_per_cm": [2145, 2146, 2150], "bonded_neighbours_Å": {"Si46": "Si49 2.35, Si28 2.35, Si37 2.35, Si39 2.35", "Si49": "H73 1.49, Si56 2.34, Si58 2.34, Si46 2.35"}, "hirshfeld_charges_e": {"Si46": 0.0, "Si49": 0.07}, "gap_eV": {"r²SCAN+rVV10": 2.07, "HSE06-D3(BJ)": 2.51}, "band_edges_from_the_vacuum_eV": {"r²SCAN+rVV10": {"highest_filled": -5.31, "lowest_empty": -3.23}, "HSE06-D3(BJ)": {"highest_filled": -5.54, "lowest_empty": -3.03}}, "dipole_e_Å": 0.0}, {"state": "the arriving gas", "is": "a molecule of H₂", "lengths_Å": {"H85–H86": 0.74}, "stiff_vibrations_per_cm": [4388], "bonded_neighbours_Å": {"H85": "H86 0.74", "H86": "H85 0.74"}, "hirshfeld_charges_e": {"H85": 0.0, "H86": 0.0}, "homo_lumo_gap_eV": {"r²SCAN+rVV10": 10.86, "HSE06-D3(BJ)": 11.46}}, {"state": "the path's start", "is": "a minimum", "energy_eV": -0.02, "lengths_Å": {"Si49–H85": 4.68, "Si46–H86": 5.2, "H85–H86": 0.74, "Si49–Si46": 2.35}, "stiff_vibrations_per_cm": [2146, 2146, 2151, 4372], "bonded_neighbours_Å": {"Si46": "Si49 2.35, Si28 2.35, Si39 2.35, Si37 2.35", "Si49": "H73 1.49, Si58 2.34, Si56 2.34, Si46 2.35", "H85": "H86 0.74", "H86": "H85 0.74"}, "hirshfeld_charges_e": {"Si46": 0.0, "Si49": 0.07, "H85": 0.0, "H86": -0.01}, "gap_eV": {"r²SCAN+rVV10": 2.07, "HSE06-D3(BJ)": 2.51}, "dipole_e_Å": 0.01}, {"state": "the saddle", "is": "a saddle", "energy_eV": 2.72, "lengths_Å": {"Si49–H85": 1.75, "Si46–H86": 2.15, "H85–H86": 0.89, "Si49–Si46": 3.08}, "angles_deg": {"H86–H85–Si49": 73, "Si46–Si49–H85": 72, "H85–H86–Si46": 178, "Si49–Si46–H86": 33}, "imaginary_wavenumber_per_cm": 935, "stiff_vibrations_per_cm": [1498, 2023, 2122, 2124, 2385], "bonded_neighbours_Å": {"Si46": "Si28 2.35, Si37 2.37, Si39 2.37", "Si49": "H73 1.51, H86 1.72, H85 1.75, Si58 2.33, Si56 2.33", "H85": "H86 0.89, Si49 1.75", "H86": "H85 0.89, Si49 1.72"}, "hirshfeld_charges_e": {"Si46": -0.06, "Si49": 0.19, "H85": 0.03, "H86": 0.01}, "gap_eV": {"r²SCAN+rVV10": 1.75, "HSE06-D3(BJ)": 2.18}, "dipole_e_Å": 0.14}, {"state": "the path's end", "is": "a minimum", "energy_eV": 0.41, "lengths_Å": {"Si49–H85": 1.49, "Si46–H86": 1.49, "H85–H86": 2.31, "Si49–Si46": 3.94}, "stiff_vibrations_per_cm": [2138, 2139, 2151, 2173, 2191], "bonded_neighbours_Å": {"Si46": "H86 1.49, Si28 2.34, Si39 2.34, Si37 2.34", "Si49": "H85 1.49, H73 1.49, Si58 2.37, Si56 2.37", "H85": "Si49 1.49", "H86": "Si46 1.49"}, "hirshfeld_charges_e": {"Si46": 0.06, "Si49": 0.14, "H85": -0.07, "H86": -0.08}, "gap_eV": {"r²SCAN+rVV10": 2.11, "HSE06-D3(BJ)": 2.55}, "dipole_e_Å": -0.04}]}, "structures": {"about": "Positions in Å of the reacting groups and the atoms that hold them, with the vacuum along +z. The minima and saddles are r²SCAN+rVV10's. The slab is periodic in its plane, so two bonded atoms may be printed a cell apart.", "the path's start": "Si28 5.77 4.08 11.04; Si37 3.84 1.36 12.96; Si39 7.69 1.36 12.96; Si46 5.77 2.72 12.96; Si49 5.77 4.09 14.86; Si56 3.84 5.43 14.87; Si58 7.69 5.43 14.87; H73 5.77 3.21 16.07; H85 5.76 1.49 18.76; H86 5.75 1.55 18.02", "the saddle": "Si28 5.77 4.06 11.07; Si37 3.91 1.40 12.95; Si39 7.63 1.40 12.95; Si46 5.77 2.85 13.09; Si49 5.77 4.65 15.59; Si56 3.71 5.54 14.91; Si58 7.82 5.54 14.92; H73 5.76 4.82 17.09; H85 5.78 2.99 16.12; H86 5.77 2.97 15.23", "the path's end": "Si28 5.77 4.08 11.01; Si37 3.83 1.34 12.95; Si39 7.70 1.34 12.95; Si46 5.77 2.66 12.87; Si49 5.77 4.97 16.06; Si56 3.74 5.63 15.02; Si58 7.79 5.63 15.02; H73 5.77 5.69 17.37; H85 5.77 3.52 16.37; H86 5.77 3.56 14.06"}, "run_times": ["search for the step's paths with the learned potential PET-MAD and D3(BJ) (86 atoms): 923 s on 16 vCPUs (AMD EPYC).", "starts for a second search with the learned potential PET-MAD and D3(BJ) (86 atoms): 161 s on 8 vCPUs (AMD EPYC).", "searches for saddles and their ends with a learned potential, and not DFT (86 atoms): 37 s on one shared H100.", "single points on a second search's paths with the learned potential PET-MAD and D3(BJ) (86 atoms): 50 s on 4 vCPUs (AMD EPYC).", "search for the lowest product with the learned potential PET-MAD and D3(BJ) (86 atoms): 226 s on 16 vCPUs (AMD EPYC).", "first guesses at the step's saddles with the learned potential PET-MAD and D3(BJ) (86 atoms): 217 s on 16 vCPUs (AMD EPYC).", "relaxations with a learned potential, and not DFT (86 atoms): 29 s on one shared H100.", "checks of the proposed structures with the learned potential PET-MAD and D3(BJ) (86 atoms): 30 s on 8 vCPUs (AMD EPYC).", "single points of a molecule or a capped cluster in HSE06-D3(BJ), ωB97M-V, r²SCAN+rVV10, in a triple-zeta basis, in PySCF, 5 runs (2 to 25 atoms): 5 to 234 s each on 8 vCPUs (AMD EPYC).", "CCSD(T) of a molecule or a capped cluster in a triple-zeta basis, with MP2 in a quadruple-zeta one, in PySCF, 4 runs (23 to 25 atoms): 494 to 771 s each on 16 vCPUs (AMD EPYC).", "CCSD(T) of a molecule or a capped cluster in a triple-zeta basis, with MP2 in a quadruple-zeta one, in PySCF (2 atoms): 5 s on 8 vCPUs (AMD EPYC)."]}